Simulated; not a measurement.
{"formula": "KAg11V4O16", "space_group": "Pbca", "property": "a calculation that gave no result", "of": "relaxed structure and ground state", "method": {"name": "vdW-DF-cx", "program": "VASP 6.6.1", "in_general": "The crystal is relaxed with density functional theory in VASP, a plane-wave PAW code, using vdW-DF-cx, a nonlocal van der Waals functional, with spin. DFT starts from a learned potential's guess (PET-MAD or PET-OMat) where that lies near the starting structure, and from the starting structure too where the guess goes far. A few collinear magnetic orders are tried wherever a moment survives, and the relaxation keeps the starting symmetry unless such an order lowers it. All this is at 0 K, for perfectly ordered crystals, without zero-point energy, spin–orbit coupling or a Hubbard U. VASP gives the energies, forces and stresses, and our own optimiser moves the atoms and the cell, with the stress corrected for the finite cutoff."}, "notes": ["Its times may leave out other runs that it had begun."], "structure": {"relaxed_in": null, "starting_structure": "a measured one from the Crystallography Open Database", "before_relaxation": {"space_group": "Pbca", "cell": {"a": 10.545, "b": 16.533, "c": 10.629}, "sites": [["K", "4a", 0, 0, 0], ["Ag", "4b", 0, 0, 0.5], ["Ag", "8c", 0.0185, 0.133, 0.2771], ["Ag", "8c", 0.0263, 0.632, 0.7862], ["Ag", "8c", 0.2149, 0.6259, 0.9903], ["Ag", "8c", 0.2156, 0.1233, 0.4781], ["Ag", "8c", 0.2449, 0.2462, 0.7547], ["V", "8c", 0.0012, 0.2316, 0.9866], ["V", "8c", 0.2405, 0.001, 0.7363], ["O", "8c", 0.0813, 0.6674, 0.421], ["O", "8c", 0.0836, 0.0002, 0.6836], ["O", "8c", 0.0892, 0.2055, 0.5844], ["O", "8c", 0.104, 0.1804, 0.8909], ["O", "8c", 0.104, 0.7136, 0.1089], ["O", "8c", 0.185, 0.0844, 0.1836], ["O", "8c", 0.1846, 0.5846, 0.6779], ["O", "8c", 0.2436, 0.0029, 0.8977]]}}, "notes_on_the_results": {"notes": ["It was stopped before it finished."]}, "run_times": {"this_calculation": ["The learned potential PET-OMat, first guess at the structure, which DFT may not use (128 atoms): 26 s on 4 vCPUs (AMD EPYC).", "VASP, vdW-DF-cx single point, 3 runs (128 atoms): from 62 min (4 k-points, spin-polarised, light settings) to 4.5 h (16 k-points) on 32 vCPUs (AMD EPYC), summing to 6.9 h.", "The learned potential PET-OMat, finite-difference Hessian to precondition DFT's relaxation, 3 runs (128 atoms): 35 to 54 s each on 4 vCPUs (AMD EPYC), summing to 2.1 min.", "VASP, vdW-DF-cx relaxation, unfinished, 2 runs (128 atoms, 8 k-points): 10 h each on 32 vCPUs (AMD EPYC).", "VASP, vdW-DF-cx relaxation (128 atoms, 4 k-points, 7 steps): 4.7 h on 32 vCPUs (AMD EPYC).", "Together these used 1012 vCPU-hours."]}}